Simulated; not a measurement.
{"formula": "LiSmO2", "space_group": "P2_1/c", "property": "effective masses", "method": {"name": "r²SCAN without spin–orbit coupling or phonons, as the bare bands' conductivity masses, averaged over each edge's carriers at 300 K", "program": "Our DFT code and BoltzTraP2 26.3.1", "known_error": "We have no test with 4f electrons in the core, and in our tests against HSE06 with spin–orbit coupling, r²SCAN's mean masses were 8% off for the electrons of 12 semiconductors and 13% off for the holes of nine, which were mostly too light."}, "notes": ["A carrier's mass is the harmonic mean over directions.", "The distance to the next band is the least at one k-point, among the states within 0.1 eV of the edge.", "Real 4f levels, which are left out, can lie within the gap, and then take the place of a band edge.", "Coordinates of k are in the reciprocal axes of the conventional cell.", "The remaining notes are on the crystal's structure and ground state.", "Sm is calculated as trivalent, with its 4f electrons held in the core, so their moment and levels are left out. Its PAW file is pslibrary's, regenerated with an added f projector that was set by agreement with VASP.", "The gap in r²SCAN is usually too narrow, but the 4f levels that are left out, above all Pr's and Tb's, can really lie inside a wide gap, and make the real one narrower still."], "caution": "The crystal's structure or ground state is in some doubt; see the notes after the results.", "structure": {"cell": {"a": 5.686, "b": 5.995, "c": 5.675, "beta": 102.68}, "sites": [["Li", "4e", 0.1629, 0.1394, 0.1775], ["Sm", "4e", 0.2985, 0.5699, 0.1959], ["O", "4e", 0.072, 0.6331, 0.7956], ["O", "4e", 0.4143, 0.2387, 0.9835]], "relaxed_in": "r²SCAN", "starting_structure": "a calculated one from the Materials Project"}, "values": {"electron_mass_mₑ": 1.5, "electron_masses_by_direction_mₑ": {"at 2° from a": 0.8, "at 2° from the normal to the ab plane": 1.5, "along b": 6.7}, "electron_density_of_states_mass_mₑ": 2.4, "effective_density_of_conduction_states_at_300_K_per_cm3": 9.6e+19, "conduction_bottom_at": "zone-boundary point k = (0.5, 0, 0)", "distance_to_the_next_conduction_band_eV": 0.26, "hole_mass_mₑ": 1.6, "hole_masses_by_direction_mₑ": {"at 39° from the normal to the bc plane": 0.76, "at 39° from c": 2.4, "along b": 7.1}, "hole_density_of_states_mass_mₑ": 2.2, "effective_density_of_valence_states_at_300_K_per_cm3": 8.5e+19, "valence_top_at": "Γ", "distance_to_the_next_valence_band_eV": 0.17}, "ground_state": {"method": "r²SCAN", "program": "our DFT code", "energy_above_hull_meV_per_atom": 0, "magnetic_order_without_4f_moments": "none"}, "notes_on_the_results": {"notes": ["The remaining notes are on the crystal's structure and ground state.", "Only estimates put some other structures of this formula higher, so one may still be lower. They rest partly on a stored DFT result in VASP's r²SCAN, shifted by a fit to the scale of our DFT code's r²SCAN, and partly on a structure that a learned potential relaxed, and DFT didn't."]}, "run_times": {"this_property": ["Our DFT code, r²SCAN single point with band energies, 5 runs (16 atoms, 48 k-points): from 5 s (bands at 88 k-points) to 16 s (bands at 294 k-points) on 16 vCPUs, summing to 49 s.", "Our DFT code, r²SCAN single point with band energies (16 atoms, 48 k-points, bands at 1 k-point): 8 s on 4 vCPUs (AMD EPYC).", "BoltzTraP2, band interpolation and Boltzmann transport (16 atoms, 4 bands, 600 irreducible k-points): 9 s on 4 vCPUs (AMD EPYC).", "Together these used 14 vCPU-minutes."]}}